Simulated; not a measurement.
{"formula": "Mg4Pt15In", "space_group": "P4/mmm", "property": "relaxed structure and formation energy", "method": {"name": "r²SCAN", "program": "our DFT code", "known_error": "On alloys and other crystals with few anions or none in our tests, it missed measured formation enthalpies by 0.05 eV per atom and volumes by 1.5% on average. Its competing phases and elements may have used any of our builds. Put on one zero, their energies agreed within 0.13 meV per atom in nine of ten, but about one magnetic run in fifty ended in another state."}, "notes": ["A learned potential took the relaxation's first steps, and DFT finished it. No distortion of lower symmetry was looked for, except any that an order of spins or orbitals brings, so the crystal may be unstable against one.", "The values with spin–orbit coupling rest on a further run, with no atom moved. All the others leave it out. In our tests on six compounds, our DFT code and VASP differed by 0.01 eV per atom on average in the coupling's effect on the formation energy.", "The hull is built from a list of measured and predicted phases of these elements, in the same method. Most of those were relaxed by a learned potential and then loosely by DFT, which in a few left the potential's cell as it was.", "In our tests the cohesive energies of 22 transition metals missed by 0.4 eV per atom on average, and a compound carries its elements' errors in proportion.", "The states at the Fermi level are averaged over about 0.1 eV.", "A label such as Mg1 counts that element's sites, in the structure's order.", "The formation energy is relative to hcp Mg, fcc Pt and tetragonal In.", "Our list of phases has no other structure of this formula, so none was compared."], "structure": {"cell": {"a": 3.944, "c": 19.751}, "sites": [["Mg", "2g", 0, 0, 0.2028], ["Mg", "2g", 0, 0, 0.4009], ["Pt", "1c", 0.5, 0.5, 0], ["Pt", "2e", 0, 0.5, 0.5], ["Pt", "2h", 0.5, 0.5, 0.2032], ["Pt", "2h", 0.5, 0.5, 0.4009], ["Pt", "4i", 0, 0.5, 0.1044], ["Pt", "4i", 0, 0.5, 0.302], ["In", "1a", 0, 0, 0]], "relaxed_in": "r²SCAN", "before_relaxation": {"source": "a calculated one from the Alexandria database", "space_group": "P4/mmm", "cell": {"a": 3.966, "c": 20.038}, "sites": [["Mg", "2g", 0, 0, 0.2029], ["Mg", "2g", 0, 0, 0.4009], ["Pt", "1c", 0.5, 0.5, 0], ["Pt", "2e", 0, 0.5, 0.5], ["Pt", "2h", 0.5, 0.5, 0.2033], ["Pt", "2h", 0.5, 0.5, 0.4009], ["Pt", "4i", 0, 0.5, 0.1045], ["Pt", "4i", 0, 0.5, 0.3021], ["In", "1a", 0, 0, 0]]}}, "values": {"formation_energy_eV_per_atom": -0.585, "energy_above_hull_meV_per_atom": 1, "cohesive_energy_eV_per_atom": 5.31, "band_gap_eV": 0.0, "states_at_fermi_level_per_eV_per_atom": 0.89, "unenhanced_sommerfeld_coefficient_mJ_per_K2_per_mol_of_atoms": 2.1, "density_g_per_cm3": 16.96, "volume_Å3_per_atom": 15.36, "magnetic_order": "none", "formation_energy_with_spin_orbit_eV_per_atom": -0.554, "band_gap_with_spin_orbit_eV": 0.0, "states_at_fermi_level_with_spin_orbit_per_eV_per_atom": 0.94, "dimensions_of_bonding": 3, "is_polar": false, "nearest_neighbours_Å": {"Mg–Pt": 2.77, "Pt–Pt": 2.77, "Pt–In": 2.79}, "neighbours": {"Mg1 and Mg2": "12 Pt at 2.77 to 2.79 Å [cuboctahedron]", "Pt1": "4 In at 2.79 Å and 8 Pt at 2.85 Å [cuboctahedron]", "Pt2, Pt3, Pt4 and Pt6": "4 Mg at 2.78 to 2.79 Å and 8 Pt at 2.77 to 2.79 Å [cuboctahedron]", "Pt5": "2 Mg at 2.77 Å, 8 Pt (2 at 2.77, 4 at 2.79 and 2 at 2.85 Å) and 2 In at 2.85 Å [cuboctahedron]", "In": "12 Pt (4 at 2.79 and 8 at 2.85 Å) [cuboctahedron]"}, "shortest_distances_of_other_pairs_Å": {"Mg–Mg": 3.91, "In–In": 3.94}, "lowest_mixture_of_other_formulas": [{"formula": "MgPt3", "space_group": "Pm-3m", "share_of_atoms": 0.8, "formation_energy_eV_per_atom": -0.625, "structure_is_from": "the Materials Project"}, {"formula": "Pt3In", "space_group": "Pm-3m", "share_of_atoms": 0.2, "formation_energy_eV_per_atom": -0.433, "structure_is_from": "the Materials Project"}], "energy_above_that_mixture_meV_per_atom": 1}, "notes_on_the_results": {"notes": ["The relaxed crystal is itself among the listed phases, one from Alexandria.", "No lower state came from starting with parallel or opposed spins."]}, "run_times": {"relaxation_and_ground_state": ["The learned potential PET-MAD, first guess at the structure, which DFT may not use (20 atoms): 14 s on 4 vCPUs (AMD EPYC).", "Our DFT code, r²SCAN single point, 12 runs (20 atoms): from 28 s (100 k-points, light settings) to 56 s (100 k-points, spin-polarised, light settings) on 4 vCPUs (Intel Xeon), summing to 9.0 min.", "Our DFT code, r²SCAN single point, 3 runs (20 atoms): from 18 s (100 k-points, spin-polarised, light settings) to 43 s (864 k-points) on 16 vCPUs, summing to 87 s.", "Our DFT code, r²SCAN relaxation, 2 runs (20 atoms, 4 steps): 28 s (128 k-points) and 74 s (864 k-points) on 16 vCPUs (Intel Xeon).", "Our DFT code, r²SCAN single point with band energies (20 atoms, 144 k-points, bands at 96 k-points): 38 s on 16 vCPUs (Intel Xeon).", "Our DFT code, r²SCAN single point with density of states (20 atoms, 98 k-points, 784-point k-mesh for the density of states): 26 s on 16 vCPUs (Intel Xeon).", "Our DFT code, r²SCAN+SOC single point with density of states (20 atoms, 98 k-points, 784-point k-mesh for the density of states): 2.9 min on 16 vCPUs (Intel Xeon).", "Together these used 2.5 vCPU-hours."]}}